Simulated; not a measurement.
{"formula": "BaTeS3", "space_group": "Pnma", "property": "point defect", "of": {"defect": "K on Ba's site"}, "method": {"name": "HSE06 supercell at one k-point, with the atoms held where r²SCAN+rVV10 left them after a search in PBEsol, and corrected for its size", "program": "VASP 6.6.1, with our DFT code for the band gap and the permittivities, and pydefect 0.10.1 for the correction"}, "notes": ["Charges from +3 to −1 were calculated, in a supercell of 60 atoms whose images lie 10.2 Å apart. There, at one mean-value k-point, away from Γ, VASP relaxed 16 defect structures with PBEsol, and then, with r²SCAN+rVV10, the best at each charge that the defect held. A relaxation stops, often at its first step in the second functional, once it is predicted to gain under 4 meV more in the first or 8 meV in the second, and that gain is counted. One that runs out of steps may have up to 50 meV left. The size correction (after Kumagai and Oba) uses a static permittivity of 11.0 to 17.4 by axis.", "This K has no valence electron left to give once the defect's charge is −1, so at +1 and +3 the further holes are on the host's atoms. Only the nearest neighbours are listed, so longer bonds may be left out.", "The remaining notes are on the crystal's structure and ground state.", "The gap in r²SCAN+rVV10 is typically 20 to 30% too narrow, by our tests."], "caution": "Some of these results are doubtful; see the notes after them.", "values": {"host_band_gap_eV": 2.68, "stable_charges": null, "transition_levels": [{"charges": "+3/+1", "above_valence_band_eV": null, "below_conduction_band_eV": null}, {"charges": "+1/-1", "above_valence_band_eV": null, "below_conduction_band_eV": null}]}, "structure": {"cell": {"a": 7.435, "b": 6.912, "c": 10.981}, "sites": [["Ba", "4c", 0.245, 0.25, 0.0869], ["Te", "4c", 0.4767, 0.25, 0.7552], ["S", "4c", 0.1309, 0.25, 0.5556], ["S", "8d", 0.1232, 0.514, 0.8416]], "relaxed_in": "r²SCAN+rVV10", "starting_structure": "a calculated one from the Materials Project"}, "ground_state": {"method": "r²SCAN+rVV10", "program": "our DFT code", "energy_above_hull_meV_per_atom": 0, "magnetic_order": "none"}, "notes_on_the_results": {"notes": ["VASP then ran HSE06 on four of the defect's structures and on the perfect cell, with the atoms held. Those are the states that were stable in r²SCAN or might become so, and the hybrid hasn't tested any other charge. The valence-band top is the perfect cell's highest level, moved by r²SCAN's step from its k-point to the true top, and the gap of 2.7 eV is HSE06's by our DFT code. These values leave out spin–orbit coupling, which narrows the ground state's gap by 0.03 eV.", "As the Fermi level rises through the gap, the defect's charge seems to go from +3 to +1, then −1. (+3/+1) isn't settled, and came out 0.49 eV above the valence-band top and 2.19 eV below the conduction-band bottom. It takes more than one electron at once (negative U), and there the charge +2 lies 0.38 eV higher. (+1/−1) isn't settled: at a charge of 0, the search for a trapped hole found only one that has at most a quarter of its orbital on any one atom, and whose depth this method can't give. Such a carrier can still be a small polaron that one atom shares with its neighbours. By r²SCAN or r²SCAN+rVV10, with the self-interaction taken out, most that we examined had over two thirds of their orbital on seven atoms. Whatever that state's energy, the charges +1 and −1 cross 0.56 eV above the valence-band top and 2.12 eV below the conduction-band bottom, so the acceptor level is at least that deep. The charge of +1 may not be stable at all, since the state at a charge of 0 may lie lower.", "Counting from the valence-band top, the study from r²SCAN+rVV10's energies, in the same gap, has (+3/+1) at 0.38 eV; (+1/−1) unsettled at 0.49 eV. Not all of that study's levels are settled.", "At a charge of −1, it has 9 S at 3.34 to 3.74 Å and 1 Te at 3.98 Å, where Ba had 9 S at 3.27 to 3.59 Å and 1 Te at 4.03 Å. At a charge of +1, it has 10 S at 3.29 to 3.80 Å and 1 Te at 3.89 Å, where Ba had 9 S at 3.27 to 3.59 Å and 1 Te at 4.03 Å, and one S atom has moved 1.5 Å towards the defect's site, and two S have formed a bond of 2.04 Å. At a charge of +3, it has 9 S at 3.14 to 3.75 Å, where Ba had 9 S at 3.27 to 3.59 Å, and lies 0.3 Å off the site, and one S atom has moved 1.6 Å off its site, and two S have formed a bond of 2.06 Å.", "HSE06 often makes so wide a gap too narrow, by a few tenths of an eV or, in the widest, by over 2 eV, so levels may lie further from one edge or both than is given, and one just inside the true gap may be missed."], "on_the_method": {"known_error": "Only two deep acceptors' levels were checked, which were 0.06 and 0.13 eV deeper than measured."}}, "run_times": {"this_property": ["Our DFT code, r²SCAN single point, 2 runs (20 atoms): 11 s (24 k-points) and 19 s (72 k-points) on 4 vCPUs (AMD EPYC).", "Our DFT code, r²SCAN single point with band energies, 2 runs (20 atoms, 24 k-points): 7 s (bands at 16 k-points) and 10 s (bands at 44 k-points) on 16 vCPUs (AMD EPYC).", "Our DFT code, r²SCAN single point with band energies (20 atoms, 24 k-points, bands at 14 k-points): 16 s on 4 vCPUs (AMD EPYC).", "Our DFT code, HSE06 single point with band energies (20 atoms, 24 k-points, bands at 3 k-points): 2.4 min on 32 vCPUs (AMD EPYC).", "Our DFT code, r²SCAN single point with band energies (20 atoms, 54 k-points, bands at 4 k-points): 27 s on 4 vCPUs (AMD EPYC).", "Our DFT code, r²SCAN DFPT Γ-point phonons, permittivity and Born charges with their ground state (20 atoms, 36 k-points, 75-point k-mesh for the density and further k-points of its own for the field's response): 2.1 min on 16 vCPUs (AMD EPYC).", "Our DFT code, r²SCAN DFPT Γ-point phonons with their ground state (20 atoms, 96 k-points): 2.2 min on 16 vCPUs (AMD EPYC).", "pydefect, finite-size charge corrections, 29 runs: 2 to 4 s each on 4 vCPUs, summing to 72 s.", "Its runs, timed or not, include those on the perfect crystal, and the semilocal search for the defect's structures."]}}